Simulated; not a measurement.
{"formula": "LaCuOSe", "space_group": "P4/nmm", "property": "relaxed structure and ground state", "method": {"name": "RPBE", "program": "dft", "in_general": "The crystal is relaxed with density functional theory in a plane-wave PAW code, using RPBE, a GGA functional, with spin. DFT starts from a learned potential's guess (PET-MAD or PET-OMat) where that lies near the starting structure, and from the starting structure too where the guess goes far. A few collinear magnetic orders are tried wherever a moment survives, and the relaxation keeps the starting symmetry unless such an order lowers it. All this is at 0 K, for perfectly ordered crystals, without zero-point energy, spin–orbit coupling, a Hubbard U or long-range dispersion forces."}, "structure": {"origin_choice": 2, "cell": {"a": 4.115, "c": 8.999}, "sites": [["La", "2c", 0.25, 0.25, 0.3623], ["Cu", "2a", 0.75, 0.25, 0], ["O", "2b", 0.75, 0.25, 0.5], ["Se", "2c", 0.25, 0.25, 0.8318]], "relaxed_in": "RPBE", "starting_structure": "a measured one from the Crystallography Open Database", "before_relaxation": {"space_group": "P4/nmm", "origin_choice": 2, "cell": {"a": 4.067, "c": 8.798}, "sites": [["La", "2c", 0.25, 0.25, 0.3602], ["Cu", "2a", 0.75, 0.25, 0], ["O", "2b", 0.75, 0.25, 0.5], ["Se", "2c", 0.25, 0.25, 0.8302]]}}, "values": {"volume_Å3_per_atom": 19.04, "density_g_per_cm3": 6.48, "formation_energy_eV_per_atom": -1.907, "band_gap_eV": 1.43, "least_direct_gap_eV": 1.43, "magnetic_order": "none"}, "measured": ["Measured at an unlisted temperature: a = 4.067 Å and c = 8.798 Å (Ueda and Hosono, Thin Solid Films 411, 115, 2002; COD 1532344). The relaxed volume is 4.7% larger. In the measured cell, the relaxed fractional coordinates put every atom within 0.02 Å of its measured place."], "notes_on_the_results": {"notes": ["Relaxed LaCuOSe: space group P4/nmm, 8 atoms in the primitive cell, 19.04 Å³ per atom, 6.48 g/cm³", "Neighbours: La has 4 O at 2.40 Å and 4 Se at 3.39 Å. Cu has 4 Se at 2.55 Å and 4 Cu at 2.91 Å [CuSe₄ tetrahedron]. O has 4 La at 2.40 Å. Se has 4 Cu at 2.55 Å and 4 La at 3.39 Å. The shortest La–La distance is 3.82 Å and La–Cu 3.86 Å.", "Formation energy: −1.907 eV per atom, from double hcp La (space group P6_3/mmc), fcc Cu (space group Fm-3m), O₂ molecules and trigonal Se (space group P3_121).", "Magnetism: no moments survive from a start with parallel spins.", "Band gap (RPBE): 1.43 eV, direct, at Γ."]}, "run_times": {"this_calculation": ["RPBE single point, 2 runs (8 atoms): 8 s (64 k-points, spin-polarised) and 10 s (294 k-points) on 4 vCPUs (AMD EPYC).", "RPBE relaxation (8 atoms, 64 k-points, 6 steps): 10 s on 4 vCPUs (AMD EPYC).", "RPBE single point with band energies, 2 runs (8 atoms, 64 k-points): 7 s (bands at 3 k-points) and 12 s (bands at 63 k-points) on 4 vCPUs (AMD EPYC).", "Together these used 3.1 vCPU-minutes."]}}